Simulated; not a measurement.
{"material": "monolayer MoSe₂ on RuAl(110)", "family": "contacts to monolayer semiconductors", "design": {"channel": "MoSe2", "contact": "RuAl", "face": null}, "system": "monolayer MoSe₂ on RuAl(110)", "channel": "MoSe₂", "contact": "RuAl", "contact_structure": "B2", "contact_face": "(110)", "method": "One unstrained sheet on a slab of the contact, relaxed in r²SCAN+rVV10 by our DFT code, with 0.1 eV of Gaussian smearing, from a structure that the learned potential PET-MAD had chosen and relaxed. The free sheet's HSE06 band edges, with spin–orbit shifts from r²SCAN in VASP, are placed by the electrostatic potential at the sheet's innermost atoms. The values are the cells' weighted mean.", "check_against_measurements": {"summary": "Against published spectra of 18 monolayers on clean conductors (such as those of Bruix et al.), hole barriers were 0.20 eV off (root mean square, and 0.64 at worst), and the change from one channel to another 0.13 eV off, while three monolayer transistors' electron barriers (Xing et al. and Liu et al.) were 0.16 to 0.63 eV under the calculated ones. The change from one contact to another is much less sure: in those spectra it was 0.23 eV off, no better than predicting no change (0.20), and in devices, mostly of thicker flakes that were calculated as one sheet, it was 0.34 eV off against 0.42, a gain that rests on one laboratory's series, with only 5 of 14 large calculated changes measured at half their size or more. One more measured contact gave no result, as its relaxation didn't settle. A later comparison, with one spectrum each of MoSSe, WSSe, PtTe₂, phosphorene, arsenene and PbI₂ (such as that of Sakano et al.), was worse: their hole barriers were 0.38 eV off (0.73 for phosphorene), and a change of channel 0.41 eV, against 0.73 for predicting none. Beyond those, only the dichalcogenides of Mo and W, PtSe₂, InSe and GaSe were compared. The other properties, the metallic compounds and most of the other contacts weren't.", "properties": {"electron barrier": {"bar": "missed, with an error of 0.23 eV in a change of contact in spectra, against 0.20 for predicting no change, though it met the bar in devices and, over all the spectra, for a change of channel", "least_change_taken_as_resolved": "0.45 eV"}, "hole barrier": {"bar": "missed, with an error of 0.23 eV in a change of contact in spectra, against 0.20 for predicting no change, though it met the bar in devices and, over all the spectra, for a change of channel", "least_change_taken_as_resolved": "0.45 eV"}}, "failed": {"a barrier's change between two contacts, against spectra": "an error in a change of 0.23 eV, against a bar of 0.40 and 0.20 for predicting no change, though it beat that against devices"}}, "limits": "This is an ideal, clean and static contact to an undoped sheet, unlike a metal that is evaporated straight onto one. The free sheet's edges are moved rigidly, which leaves out the contact's screening of the gap and the mixing of their states. Barriers read from transistors can be far lower. Only pure Fe, Co and Ni have spin, and no charge density wave is looked for. The sheet can shift one thin slab's work function by up to about 0.3 eV.", "caution": "Some of these results are doubtful; see the notes after them.", "definitions": "The electron barrier is the sheet's conduction edge less the Fermi level, and the hole barrier the Fermi level less its valence edge. The spacing is between the two facing planes of atoms. The work of separation parts the two without letting either relax.", "free_sheet": {"structure": "2H", "lattice_A": [3.304, 3.304], "ionisation_energy_eV": 5.622, "electron_affinity_eV": 3.817}, "values": {"electron_barrier_eV": 0.81, "hole_barrier_eV": 0.995, "work_function_of_slab_underside_eV": 4.888, "vacuum_level_change_on_adding_sheet_eV": -0.319, "rigid_work_of_separation_J_per_m2": 1.35, "spacing_between_outer_planes_A": 2.532}, "cells": [{"contact_thickness": "5 planes", "contact_strains": [-0.0189, -0.0387], "area_A2": 47.26, "weight": 0.5, "values": {"electron_barrier_eV": 0.832, "hole_barrier_eV": 0.973, "work_function_of_slab_underside_eV": 4.9, "vacuum_level_change_on_adding_sheet_eV": -0.31, "rigid_work_of_separation_J_per_m2": 1.36, "spacing_between_outer_planes_A": 2.533}, "largest_force_eV_per_A": 0.028, "structure_from_learned_potential": {"cell_A": [[0.0, 5.722, 0.0], [-8.259, -2.861, 0.0], [0.0, 0.0, 28.432]], "symbols": ["Mo", "Se", "Se", "Mo", "Se", "Se", "Mo", "Se", "Se", "Mo", "Se", "Se", "Mo", "Se", "Se", "Ru", "Ru", "Ru", "Ru", "Al", "Al", "Al", "Al", "Ru", "Ru", "Ru", "Ru", "Al", "Al", "Al", "Al", "Ru", "Ru", "Ru", "Ru", "Al", "Al", "Al", "Al", "Ru", "Ru", "Ru", "Ru", "Al", "Al", "Al", "Al", "Ru", "Ru", "Ru", "Ru", "Al", "Al", "Al", "Al"], "positions_A": [[-11.969, 1.026, 19.786], [-11.987, 2.939, 21.422], [-12.016, 2.908, 18.075], [-8.683, 1.023, 19.788], [-8.666, 2.939, 21.421], [-8.636, 2.907, 18.077], [-10.327, 3.862, 19.747], [-10.327, 5.77, 21.432], [-10.324, 5.779, 18.104], [-5.391, 1.012, 19.757], [-5.367, 2.92, 21.427], [-5.29, 2.917, 18.095], [-7.003, 3.878, 19.757], [-7.026, 5.78, 21.43], [-7.103, 5.778, 18.093], [-0.032, -0.001, 15.69], [-4.096, -0.002, 15.689], [0.028, 2.859, 15.721], [-4.158, 2.858, 15.716], [-6.193, 1.43, 15.48], [-2.066, 4.301, 15.479], [-6.196, -1.431, 15.48], [-2.065, 1.422, 15.469], [-6.194, 2.861, 13.431], [-2.065, 0.0, 13.431], [-6.194, 0.0, 13.431], [-2.065, 2.861, 13.431], [-4.13, 1.43, 13.479], [-8.259, 1.43, 13.479], [-4.13, 4.292, 13.479], [-8.259, -1.43, 13.479], [-4.13, 2.861, 11.298], [-8.259, 2.861, 11.298], [-4.13, 0.0, 11.298], [-8.259, 0.0, 11.298], [-2.065, 1.43, 11.287], [-6.194, 1.43, 11.287], [-2.065, 4.292, 11.287], [-6.194, -1.43, 11.287], [-2.065, 2.861, 9.148], [-6.194, 2.861, 9.148], [-2.065, 0.0, 9.148], [-6.194, 0.0, 9.148], [0.0, 1.43, 9.143], [-4.13, 1.43, 9.143], [0.0, 4.292, 9.143], [-4.13, -1.43, 9.143], [0.0, 2.861, 7.0], [-4.13, 2.861, 7.0], [0.0, 0.0, 7.0], [-4.13, 0.0, 7.0], [-6.194, -1.43, 7.006], [-2.065, 1.43, 7.006], [-6.194, 1.43, 7.006], [-2.065, 4.292, 7.006]]}, "structure_after_dft": {"cell_A": [[0.0, 5.722, 0.0], [-8.259, -2.861, 0.0], [0.0, 0.0, 28.432]], "symbols": ["Mo", "Se", "Se", "Mo", "Se", "Se", "Mo", "Se", "Se", "Mo", "Se", "Se", "Mo", "Se", "Se", "Ru", "Ru", "Ru", "Ru", "Al", "Al", "Al", "Al", "Ru", "Ru", "Ru", "Ru", "Al", "Al", "Al", "Al", "Ru", "Ru", "Ru", "Ru", "Al", "Al", "Al", "Al", "Ru", "Ru", "Ru", "Ru", "Al", "Al", "Al", "Al", "Ru", "Ru", "Ru", "Ru", "Al", "Al", "Al", "Al"], "positions_A": [[-11.959, 1.004, 19.815], [-11.993, 2.932, 21.426], [-12.018, 2.899, 18.101], [-8.696, 1.004, 19.814], [-8.66, 2.932, 21.426], [-8.634, 2.9, 18.101], [-10.326, 3.871, 19.77], [-10.327, 5.754, 21.471], [-10.327, 5.78, 18.139], [-5.404, 1.007, 19.765], [-5.366, 2.902, 21.436], [-5.272, 2.914, 18.095], [-6.99, 3.868, 19.765], [-7.028, 5.764, 21.435], [-7.122, 5.775, 18.095], [-0.022, 0.005, 15.68], [-4.108, 0.004, 15.682], [0.036, 2.851, 15.687], [-4.166, 2.852, 15.684], [-6.203, 1.433, 15.463], [-2.064, 4.3, 15.466], [-6.187, -1.43, 15.461], [-2.065, 1.425, 15.461], [-6.194, 2.861, 13.405], [-2.065, 0.0, 13.405], [-6.194, 0.0, 13.405], [-2.065, 2.861, 13.405], [-4.13, 1.43, 13.486], [-8.259, 1.43, 13.486], [-4.13, 4.292, 13.486], [-8.259, -1.43, 13.486], [-4.13, 2.861, 11.311], [-8.259, 2.861, 11.311], [-4.13, 0.0, 11.311], [-8.259, 0.0, 11.311], [-2.065, 1.43, 11.267], [-6.194, 1.43, 11.267], [-2.065, 4.292, 11.267], [-6.194, -1.43, 11.267], [-2.065, 2.861, 9.138], [-6.194, 2.861, 9.138], [-2.065, 0.0, 9.138], [-6.194, 0.0, 9.138], [0.0, 1.43, 9.176], [-4.13, 1.43, 9.176], [0.0, 4.292, 9.176], [-4.13, -1.43, 9.176], [0.0, 2.861, 7.012], [-4.13, 2.861, 7.012], [0.0, 0.0, 7.012], [-4.13, 0.0, 7.012], [-6.194, -1.43, 6.994], [-2.065, 1.43, 6.994], [-6.194, 1.43, 6.994], [-2.065, 4.292, 6.994]]}}, {"contact_thickness": "6 planes", "contact_strains": [-0.0189, -0.0387], "area_A2": 47.26, "weight": 0.5, "values": {"electron_barrier_eV": 0.788, "hole_barrier_eV": 1.017, "work_function_of_slab_underside_eV": 4.876, "vacuum_level_change_on_adding_sheet_eV": -0.328, "rigid_work_of_separation_J_per_m2": 1.341, "spacing_between_outer_planes_A": 2.531}, "largest_force_eV_per_A": 0.016, "structure_from_learned_potential": {"cell_A": [[0.0, 5.722, 0.0], [-8.259, -2.861, 0.0], [0.0, 0.0, 30.59]], "symbols": ["Mo", "Se", "Se", "Mo", "Se", "Se", "Mo", "Se", "Se", "Mo", "Se", "Se", "Mo", "Se", "Se", "Ru", "Ru", "Ru", "Ru", "Al", "Al", "Al", "Al", "Ru", "Ru", "Ru", "Ru", "Al", "Al", "Al", "Al", "Ru", "Ru", "Ru", "Ru", "Al", "Al", "Al", "Al", "Ru", "Ru", "Ru", "Ru", "Al", "Al", "Al", "Al", "Ru", "Ru", "Ru", "Ru", "Al", "Al", "Al", "Al", "Ru", "Ru", "Ru", "Ru", "Al", "Al", "Al", "Al"], "positions_A": [[-11.969, 1.026, 21.944], [-11.987, 2.939, 23.58], [-12.016, 2.908, 20.233], [-8.683, 1.023, 21.946], [-8.666, 2.939, 23.579], [-8.636, 2.908, 20.236], [-10.327, 3.863, 21.905], [-10.327, 5.77, 23.59], [-10.324, 5.779, 20.262], [-5.391, 1.013, 21.915], [-5.367, 2.92, 23.585], [-5.29, 2.917, 20.253], [-7.003, 3.878, 21.915], [-7.026, 5.78, 23.588], [-7.102, 5.778, 20.251], [-0.032, -0.001, 17.847], [-4.096, -0.001, 17.847], [0.028, 2.859, 17.879], [-4.157, 2.859, 17.874], [-6.193, 1.431, 17.636], [-2.066, 4.302, 17.635], [-6.196, -1.431, 17.636], [-2.065, 1.422, 17.625], [-6.194, 2.861, 15.587], [-2.065, 0.0, 15.587], [-6.194, 0.0, 15.587], [-2.065, 2.861, 15.587], [-4.13, 1.43, 15.642], [-8.259, 1.43, 15.642], [-4.13, 4.292, 15.642], [-8.259, -1.43, 15.642], [-4.13, 2.861, 13.469], [-8.259, 2.861, 13.469], [-4.13, 0.0, 13.469], [-8.259, 0.0, 13.469], [-2.065, 1.43, 13.434], [-6.194, 1.43, 13.434], [-2.065, 4.292, 13.434], [-6.194, -1.43, 13.434], [-2.065, 2.861, 11.284], [-6.194, 2.861, 11.284], [-2.065, 0.0, 11.284], [-6.194, 0.0, 11.284], [0.0, 1.43, 11.318], [-4.13, 1.43, 11.318], [0.0, 4.292, 11.318], [-4.13, -1.43, 11.318], [0.0, 2.861, 9.162], [-4.13, 2.861, 9.162], [0.0, 0.0, 9.162], [-4.13, 0.0, 9.162], [-6.194, -1.43, 9.133], [-2.065, 1.43, 9.133], [-6.194, 1.43, 9.133], [-2.065, 4.292, 9.133], [-6.194, 0.0, 7.0], [-2.065, 2.861, 7.0], [-6.194, 2.861, 7.0], [-2.065, 0.0, 7.0], [-4.13, -1.43, 7.02], [-8.259, -1.43, 7.02], [-4.13, 1.43, 7.02], [-8.259, 1.43, 7.02]]}, "structure_after_dft": {"cell_A": [[0.0, 5.722, 0.0], [-8.259, -2.861, 0.0], [0.0, 0.0, 30.59]], "symbols": ["Mo", "Se", "Se", "Mo", "Se", "Se", "Mo", "Se", "Se", "Mo", "Se", "Se", "Mo", "Se", "Se", "Ru", "Ru", "Ru", "Ru", "Al", "Al", "Al", "Al", "Ru", "Ru", "Ru", "Ru", "Al", "Al", "Al", "Al", "Ru", "Ru", "Ru", "Ru", "Al", "Al", "Al", "Al", "Ru", "Ru", "Ru", "Ru", "Al", "Al", "Al", "Al", "Ru", "Ru", "Ru", "Ru", "Al", "Al", "Al", "Al", "Ru", "Ru", "Ru", "Ru", "Al", "Al", "Al", "Al"], "positions_A": [[-11.962, 1.016, 21.972], [-11.995, 2.944, 23.582], [-12.022, 2.91, 20.253], [-8.695, 1.018, 21.971], [-8.66, 2.945, 23.582], [-8.633, 2.911, 20.253], [-10.327, 3.88, 21.924], [-10.327, 5.765, 23.626], [-10.328, 5.794, 20.3], [-5.404, 1.02, 21.921], [-5.367, 2.915, 23.594], [-5.273, 2.926, 20.252], [-6.99, 3.878, 21.921], [-7.029, 5.776, 23.592], [-7.123, 5.787, 20.253], [-0.021, 0.004, 17.836], [-4.111, 0.006, 17.837], [0.036, 2.852, 17.835], [-4.165, 2.85, 17.831], [-6.203, 1.433, 17.629], [-2.066, 4.303, 17.63], [-6.187, -1.43, 17.629], [-2.064, 1.422, 17.623], [-6.194, 2.861, 15.575], [-2.065, 0.0, 15.575], [-6.194, 0.0, 15.575], [-2.065, 2.861, 15.575], [-4.13, 1.43, 15.635], [-8.259, 1.43, 15.635], [-4.13, 4.292, 15.635], [-8.259, -1.43, 15.635], [-4.13, 2.861, 13.465], [-8.259, 2.861, 13.465], [-4.13, 0.0, 13.465], [-8.259, 0.0, 13.465], [-2.065, 1.43, 13.435], [-6.194, 1.43, 13.435], [-2.065, 4.292, 13.435], [-6.194, -1.43, 13.435], [-2.065, 2.861, 11.288], [-6.194, 2.861, 11.288], [-2.065, 0.0, 11.288], [-6.194, 0.0, 11.288], [0.0, 1.43, 11.306], [-4.13, 1.43, 11.306], [0.0, 4.292, 11.306], [-4.13, -1.43, 11.306], [0.0, 2.861, 9.157], [-4.13, 2.861, 9.157], [0.0, 0.0, 9.157], [-4.13, 0.0, 9.157], [-6.194, -1.43, 9.155], [-2.065, 1.43, 9.155], [-6.194, 1.43, 9.155], [-2.065, 4.292, 9.155], [-6.194, 0.0, 7.008], [-2.065, 2.861, 7.008], [-6.194, 2.861, 7.008], [-2.065, 0.0, 7.008], [-4.13, -1.43, 7.017], [-8.259, -1.43, 7.017], [-4.13, 1.43, 7.017], [-8.259, 1.43, 7.017]]}}], "notes_on_the_results": {"notes": ["the sheet is chemically bound, by over 1 J/m², so mixed states may lie in its gap, and the barriers only say where the free sheet's edges would lie"]}, "run_times": ["starting structure from the learned potential PET-MAD, 2 runs (55 to 63 atoms): 37 to 38 s each on 16 vCPUs (AMD EPYC).", "r²SCAN+rVV10 relaxation in our DFT code, 2 runs (55 to 63 atoms): 145 to 189 s each on 16 vCPUs (AMD EPYC, Intel Xeon).", "r²SCAN+rVV10 single point in our DFT code, 2 runs (55 to 63 atoms): 292 to 378 s each on 16 vCPUs (Intel Xeon).", "r²SCAN+rVV10 single points on the whole and its two parts in our DFT code, 2 runs (55 to 63 atoms): 188 to 200 s each on 16 vCPUs (Intel Xeon)."]}